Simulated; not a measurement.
{"material": "amorphous SiO₂/largely crystalline HfO₂ with an oxide layer of 50% Al and 50% Bi", "family": "dipole layers between amorphous silica and largely crystalline hafnia", "design": {"dopant": "Bi", "codopant": "Al", "share": 50}, "added_cations_1e14_per_cm2": {"Al": 3.63, "Bi": 3.63}, "method": "Learned potentials made this structure. NEP89 quenched the two films, and PET-MAD relaxed them, and then, with every mass set to 25 u, melted the middle of the stack at 5000 K, held it at 3200 K for 4.5 ps, cooled it to 1400 K in 9 ps and then to 100 K, and relaxed it. r²SCAN at 500 eV (PAW, Γ point, dipole correction) then relaxed it for up to 12 steps, towards 0.12 eV/Å. Atoms tagged 0 stayed where the potentials put them, and those tagged 2 moved as one body. The undoped stacks' and crystalline oxides' values were calculated beforehand in the DFT code, with the same PAW files. A threshold shift is the vacuum step of a blank, which is the same stack with a layer of HfO₂, less this stack's.", "check_against_measurements": "This method missed its check: for six elements, differences between mean shifts were 0.32 V off, where 0.25 was allowed and predicting no change gives 0.44. That supports a large change's direction, and not its size. The other quantities are unchecked. Measured with Al alone, in other stacks: +40 mV for each 10¹⁴/cm² (Suarez-Segovia et al., IEEE Electron Device Letters), and +0.12 V for 0.56 nm of its oxide (Zheng et al., IEEE Transactions on Electron Devices, 2022). No measured shift was compared for Bi.", "limits": "There is no silicon channel, gate metal or fixed charge, and the layer was put at the interface by hand. The potentials have no explicit long-range electrostatics. PET-MAD's energies favour large dipoles more than r²SCAN's do, so it probably exaggerates differences between layers. The slab's free faces can set its gap. The melt's height is fixed by an assumed volume for each oxide, which the added thickness mostly repeats.", "note": "This is one small glass. Its step scatters from glass to glass by 0.6 to 1.2 V, depending on the layer, so only the mean of many is a prediction. A state's shares are as the DFT code divides it among the atoms, and another division would give other shares.", "zero_of_the_shifts": "The blank only adds HfO₂ to HfO₂, which should shift nothing, yet its vacuum step lies 0.26 ± 0.05 V from that of the stack with no layer, for an unknown cause. So the zero of these shifts is unsure by about that much, and those from the blank were mostly more negative than the measured ones.", "threshold_shift_of_all_cells_V": {"mean": -0.333, "standard_error": 0.073, "cells": 126, "mean_from_the_stack_with_no_layer": -0.07}, "r2SCAN": {"vacuum_step_hafnia_less_silica_eV": -0.972, "slab_gap_eV": 3.627, "highest_filled_state_shares": {"Si": 0.02, "O": 0.88, "Hf": 0.02, "Al": 0.01, "Bi": 0.07}, "lowest_empty_state_shares": {"Si": 0.03, "O": 0.44, "Hf": 0.04, "Al": 0.0, "Bi": 0.49}, "threshold_shift_V": -0.432, "largest_force_left_eV_per_angstrom": 0.081, "dopants": {"Al": {"effective_coordination_number": 4.9, "oxygen_bond_angstrom": 1.851, "share_of_its_oxygens_on_Si": 0.06, "share_of_its_oxygens_on_Hf": 0.88}, "Bi": {"effective_coordination_number": 3.86, "oxygen_bond_angstrom": 2.236, "share_of_its_oxygens_on_Si": 0.4, "share_of_its_oxygens_on_Hf": 0.67}}, "Si_O_Si_bridges": 45, "oxygens_on_one_Si": 6, "O_O_bonds": 0}, "structure_from_the_learned_potentials": {"cell_angstrom": [10.5, 10.5, 29.0], "elements": "Si O Si O O Si Si O Si O O O O Si O Si O O O O Si O Si O O Si Si Si O O O O Si O O Si O O O Si O O O Si O Si O O O O O O O Si Si O O O O O O O Si Si Si O Si O O Si O O O Hf O O O Hf Hf O Hf O O O O O O O O O O Hf O O O Hf O O O Hf O O O O O Hf O O O Hf O Hf O Hf Hf O Hf O O O O O Hf Hf O Hf Hf O O O Hf O Hf Hf O O Hf O O O Hf O Hf Hf O O O O O O O O O Al O Al O Bi Bi Bi Al O Al Bi", "tags": "00001100011011111111101000011110101011010100110101001100111000000000110012211121221212212221111111212211222122122122121112221111221221122122211111111111111111111111", "positions_angstrom": [[4.75, 7.036, 8.683], [2.42, 5.132, 5.937], [0.911, 1.338, 6.202], [9.968, 1.146, 5.433], [8.187, 1.886, 12.12], [7.36, 5.672, 9.323], [4.015, 5.354, 6.314], [6.361, 6.863, 8.893], [9.177, 10.267, 5.866], [10.27, 8.462, 9.831], [1.151, 4.153, 15.864], [8.077, 5.046, 8.035], [2.41, 3.174, 12.828], [3.725, 0.824, 10.835], [6.565, 4.648, 10.372], [10.198, 8.817, 11.425], [3.022, 4.955, 10.326], [9.516, 7.59, 12.224], [4.411, 0.946, 9.384], [4.362, 7.164, 10.217], [1.658, 4.696, 9.464], [4.184, 5.686, 7.923], [2.533, 8.598, 11.196], [8.884, 2.545, 8.148], [4.571, 6.675, 5.526], [6.017, 2.934, 6.29], [1.333, 4.062, 6.53], [7.46, 2.404, 13.523], [1.191, 9.185, 11.914], [7.38, 5.96, 12.539], [2.272, 8.441, 9.581], [9.097, 10.41, 7.506], [1.503, 2.657, 11.612], [2.568, 8.235, 5.546], [2.28, 1.518, 10.735], [8.727, 3.839, 7.174], [9.257, 10.096, 11.901], [6.903, 0.865, 9.883], [7.56, 3.459, 6.085], [8.119, 7.076, 11.578], [10.188, 4.301, 6.537], [6.416, 3.551, 12.938], [1.618, 2.688, 5.696], [0.97, 7.788, 8.898], [1.007, 6.159, 9.123], [9.52, 1.178, 11.539], [4.386, 8.223, 7.622], [0.238, 1.884, 12.286], [6.209, 0.022, 7.541], [9.807, 1.038, 9.974], [0.701, 8.116, 7.364], [10.209, 9.089, 5.345], [0.876, 3.751, 10.552], [3.706, 6.089, 11.236], [6.171, 10.5, 5.911], [0.667, 1.459, 7.801], [7.121, 8.269, 11.23], [8.541, 6.279, 10.232], [6.607, 1.118, 14.007], [5.818, 1.536, 5.45], [7.659, 10.104, 5.336], [1.819, 3.884, 8.052], [4.148, 8.184, 6.0], [5.887, 1.155, 8.651], [1.2, 8.951, 6.06], [4.926, 4.071, 5.897], [9.696, 1.158, 8.392], [5.078, 9.391, 5.41], [1.051, 9.371, 17.942], [6.31, 4.846, 11.976], [1.77, 10.483, 6.071], [5.759, 2.565, 7.86], [9.412, 6.897, 15.092], [4.353, 2.588, 23.24], [0.353, 9.592, 21.652], [6.825, 4.295, 20.003], [7.367, 2.806, 18.004], [5.159, 9.65, 19.486], [7.019, 7.838, 22.137], [10.044, 2.146, 17.246], [4.356, 6.087, 23.239], [3.21, 0.839, 23.662], [6.723, 0.922, 20.021], [5.652, 7.836, 23.61], [8.881, 9.478, 18.289], [0.355, 6.09, 21.651], [5.604, 9.591, 21.653], [7.132, 6.091, 18.322], [0.4, 4.338, 23.606], [8.129, 2.588, 21.848], [8.132, 6.088, 21.846], [2.939, 4.36, 18.428], [4.326, 4.38, 19.836], [9.625, 7.0, 17.741], [3.952, 6.108, 17.927], [5.423, 6.221, 19.489], [8.396, 3.019, 14.646], [4.24, 1.02, 19.405], [8.46, 4.338, 23.659], [0.006, 6.169, 19.611], [5.601, 2.589, 21.653], [3.212, 7.839, 23.661], [4.424, 2.926, 17.691], [4.154, 7.859, 19.689], [0.35, 2.587, 21.649], [9.605, 2.587, 23.236], [3.209, 4.339, 23.664], [4.7, 0.596, 15.759], [5.651, 4.337, 23.609], [9.608, 9.587, 23.24], [6.677, 8.071, 19.786], [9.604, 6.087, 23.237], [0.403, 0.839, 23.609], [0.041, 5.71, 16.348], [1.768, 4.338, 22.136], [2.882, 9.589, 21.849], [3.555, 1.024, 17.369], [5.604, 6.088, 21.652], [1.399, 0.781, 20.049], [9.454, 0.999, 19.719], [1.598, 4.196, 20.027], [8.462, 0.84, 23.664], [4.355, 9.588, 23.238], [7.018, 0.838, 22.138], [6.204, 10.293, 17.844], [10.476, 9.602, 19.631], [7.957, 0.772, 18.382], [7.321, 8.31, 16.754], [2.879, 2.589, 21.851], [2.882, 6.087, 21.85], [5.538, 2.678, 19.474], [5.652, 0.84, 23.611], [1.768, 0.838, 22.134], [2.583, 7.804, 18.178], [8.852, 4.53, 16.824], [8.13, 9.589, 21.856], [1.77, 7.838, 22.135], [6.825, 8.827, 14.262], [8.461, 7.836, 23.663], [0.402, 7.84, 23.608], [7.018, 4.338, 22.135], [9.546, 4.363, 19.411], [6.521, 10.217, 15.726], [0.381, 2.463, 19.516], [2.284, 1.498, 15.692], [1.373, 5.79, 18.1], [1.413, 7.437, 16.224], [3.67, 9.511, 17.864], [7.989, 0.942, 16.303], [3.686, 9.724, 11.29], [4.797, 5.414, 12.212], [9.343, 7.772, 20.011], [2.731, 7.163, 11.979], [8.543, 2.774, 16.394], [4.558, 1.393, 12.114], [8.046, 7.781, 18.494], [1.475, 7.8, 19.929], [7.284, 6.939, 15.193], [3.915, 2.246, 14.046], [10.302, 8.786, 16.264], [1.082, 2.541, 16.448], [1.928, 2.51, 18.047], [7.984, 4.492, 18.522], [6.635, 10.249, 11.808]]}, "structure_after_r2SCAN": {"cell_angstrom": [10.5, 10.5, 29.0], "elements": "Si O Si O O Si Si O Si O O O O Si O Si O O O O Si O Si O O Si Si Si O O O O Si O O Si O O O Si O O O Si O Si O O O O O O O Si Si O O O O O O O Si Si Si O Si O O Si O O O Hf O O O Hf Hf O Hf O O O O O O O O O O Hf O O O Hf O O O Hf O O O O O Hf O O O Hf O Hf O Hf Hf O Hf O O O O O Hf Hf O Hf Hf O O O Hf O Hf Hf O O Hf O O O Hf O Hf Hf O O O O O O O O O Al O Al O Bi Bi Bi Al O Al Bi", "tags": "00001100011011111111101000011110101011010100110101001100111000000000110012211121221212212221111111212211222122122122121112221111221221122122211111111111111111111111", "positions_angstrom": [[4.75, 7.036, 8.683], [2.42, 5.132, 5.937], [0.911, 1.338, 6.202], [9.968, 1.146, 5.433], [8.48, 2.433, 11.742], [7.358, 5.68, 9.299], [4.015, 5.354, 6.314], [6.361, 6.863, 8.893], [9.177, 10.267, 5.866], [10.25, 8.499, 9.809], [1.722, 4.83, 15.385], [8.077, 5.046, 8.035], [2.412, 3.411, 12.708], [3.742, 0.895, 10.855], [6.499, 4.717, 10.329], [10.098, 8.96, 11.372], [2.944, 5.017, 10.311], [9.375, 7.75, 12.17], [4.449, 0.883, 9.409], [4.346, 7.177, 10.214], [1.601, 4.709, 9.446], [4.184, 5.686, 7.923], [2.45, 8.696, 11.214], [8.884, 2.545, 8.148], [4.571, 6.675, 5.526], [6.017, 2.934, 6.29], [1.333, 4.062, 6.53], [7.803, 2.819, 13.186], [1.091, 9.286, 11.895], [7.186, 6.247, 12.422], [2.248, 8.471, 9.599], [9.097, 10.41, 7.506], [1.529, 2.738, 11.57], [2.568, 8.235, 5.546], [2.358, 1.674, 10.663], [8.727, 3.839, 7.174], [9.178, 10.283, 11.875], [6.97, 0.959, 9.839], [7.56, 3.459, 6.085], [8.03, 7.237, 11.424], [10.188, 4.301, 6.537], [6.493, 3.745, 12.815], [1.618, 2.688, 5.696], [0.97, 7.788, 8.898], [0.955, 6.169, 9.091], [9.606, 1.333, 11.453], [4.386, 8.223, 7.622], [0.386, 1.819, 12.284], [6.209, 0.022, 7.541], [9.963, 0.998, 9.939], [0.701, 8.116, 7.364], [10.209, 9.089, 5.345], [0.794, 3.773, 10.513], [3.609, 6.153, 11.225], [6.171, 10.5, 5.911], [0.667, 1.459, 7.801], [7.158, 8.474, 10.956], [8.531, 6.304, 10.206], [7.208, 1.397, 13.644], [5.818, 1.536, 5.45], [7.659, 10.104, 5.336], [1.819, 3.884, 8.052], [4.148, 8.184, 6.0], [5.887, 1.155, 8.651], [1.2, 8.951, 6.06], [4.926, 4.071, 5.897], [9.696, 1.158, 8.392], [5.078, 9.391, 5.41], [1.844, 10.2, 17.493], [6.236, 5.035, 11.898], [1.77, 10.483, 6.071], [5.759, 2.565, 7.86], [10.13, 7.718, 14.755], [5.1, 3.382, 22.812], [1.099, 10.386, 21.223], [7.555, 5.084, 19.557], [7.99, 3.573, 17.553], [5.887, 10.362, 19.12], [7.766, 8.632, 21.709], [10.553, 2.839, 16.793], [5.102, 6.881, 22.81], [3.956, 1.633, 23.233], [7.487, 1.748, 19.596], [6.398, 8.631, 23.181], [9.683, 10.244, 17.825], [1.102, 6.884, 21.223], [6.35, 10.385, 21.225], [7.841, 6.853, 17.851], [1.147, 5.132, 23.178], [8.876, 3.382, 21.42], [8.878, 6.883, 21.418], [3.653, 5.115, 18.027], [5.054, 5.146, 19.423], [10.345, 7.68, 17.378], [4.68, 6.849, 17.5], [6.164, 6.952, 19.072], [8.703, 3.642, 14.207], [4.975, 1.744, 19.028], [9.206, 5.133, 23.231], [0.746, 6.933, 19.18], [6.347, 3.384, 21.224], [3.958, 8.633, 23.232], [5.007, 3.628, 17.327], [4.892, 8.568, 19.3], [1.096, 3.381, 21.22], [10.351, 3.381, 22.808], [3.955, 5.133, 23.236], [5.275, 1.34, 15.551], [6.397, 5.131, 23.18], [10.354, 10.382, 22.811], [7.436, 8.809, 19.394], [10.351, 6.881, 22.808], [1.15, 1.634, 23.18], [0.764, 6.475, 15.931], [2.514, 5.133, 21.707], [3.628, 10.383, 21.421], [4.07, 1.718, 17.121], [6.35, 6.882, 21.224], [2.154, 1.578, 19.593], [10.189, 1.757, 19.3], [2.307, 5.016, 19.616], [9.208, 1.634, 23.235], [5.102, 10.383, 22.81], [7.764, 1.633, 21.71], [6.978, 10.943, 17.532], [11.252, 10.391, 19.194], [8.695, 1.524, 17.94], [8.087, 9.041, 16.384], [3.625, 3.383, 21.422], [3.629, 6.882, 21.421], [6.252, 3.431, 19.05], [6.398, 1.634, 23.182], [2.514, 1.632, 21.706], [3.334, 8.534, 17.751], [9.488, 5.266, 16.323], [8.876, 10.383, 21.427], [2.516, 8.632, 21.707], [7.097, 9.287, 14.017], [9.207, 8.63, 23.235], [1.149, 8.634, 23.179], [7.764, 5.132, 21.707], [10.26, 5.116, 18.932], [7.059, 10.82, 15.446], [1.041, 3.268, 19.14], [2.724, 2.051, 15.413], [2.095, 6.524, 17.637], [2.131, 8.21, 15.805], [4.43, 10.215, 17.504], [8.529, 1.626, 15.884], [3.589, 9.82, 11.361], [4.684, 5.437, 12.2], [10.094, 8.563, 19.601], [2.662, 7.247, 11.97], [9.067, 3.5, 15.924], [4.587, 1.515, 12.102], [8.812, 8.551, 18.109], [2.212, 8.565, 19.468], [7.992, 7.526, 14.985], [4.125, 2.781, 13.808], [11.053, 9.61, 15.82], [1.597, 3.25, 16.056], [2.485, 3.339, 17.623], [8.687, 5.249, 18.049], [6.664, 10.34, 11.812]]}, "run_times": ["melt and quench of 2 cells with the learned potential PET-MAD, 64 runs (164 atoms): 3,528 to 5,524 s each on 4 vCPUs (AMD EPYC).", "r²SCAN relaxation, 128 runs (164 atoms): 132 to 892 s each on 16 vCPUs (AMD EPYC, Intel Xeon).", "HSE06 single point, 4 runs (164 atoms): 434 to 742 s each on 16 vCPUs (AMD EPYC, Intel Xeon)."]}